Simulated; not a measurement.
{"formula": "NaGaCl3", "space_group": "P2_1/c", "property": "band gap", "method": {"name": "HSE06, without phonons or spin–orbit coupling, but for the values that name the coupling", "program": "dft"}, "notes": ["Coordinates of k are in the reciprocal axes of the conventional cell."], "structure": {"cell": {"a": 7.15, "b": 5.932, "c": 13.219, "beta": 111.38}, "sites": [["Na", "4e", 0.1889, 0.061, 0.1613], ["Ga", "4e", 0.3596, 0.5837, 0.4305], ["Cl", "4e", 0.1401, 0.1541, 0.8151], ["Cl", "4e", 0.1522, 0.7673, 0.4945], ["Cl", "4e", 0.4652, 0.6855, 0.8277]], "relaxed_in": "r²SCAN+rVV10", "starting_structure": "a calculated one from the Open Quantum Materials Database"}, "values": {"band_gap_eV": 5.24, "gap_type": "direct", "valence_top_at": "zone-boundary point k = (0.5, 0, 0)", "conduction_bottom_at": "zone-boundary point k = (0.5, 0, 0)", "least_direct_gap_eV": 5.24, "band_gap_with_spin_orbit_eV": 5.24}, "ground_state": {"method": "r²SCAN+rVV10", "program": "dft", "energy_above_hull_meV_per_atom": 17, "band_gap_eV": 4.52, "magnetic_order": "none"}, "notes_on_the_results": {"notes": ["The conduction bands are as low at a point near k = (0.36, 0.14, 0.02), to within 0.01 eV.", "Spin–orbit coupling doesn't change the gap in r²SCAN on this structure, and so is taken not to change HSE06's.", "The remaining notes are on the crystal's structure and ground state.", "The crystal lies 17 meV per atom above another structure of this formula, one built by analogy with a form of LiGaBr₃, in space group P2_1/m."], "on_the_method": {"known_error": "In our tests on ten ionic halides to which it gave 4 to 6 eV, HSE06 was 1.1 to 2.6 eV narrower than the measured band gap."}}, "run_times": {"this_property": ["HSE06 single point with band energies (20 atoms, 12 k-points, bands at 7 k-points): 43 s on 16 vCPUs (Intel Xeon).", "r²SCAN single point (20 atoms, 24 k-points): 9 s on 4 vCPUs (AMD EPYC).", "r²SCAN single point (20 atoms, 90 k-points): 14 s on 16 vCPUs (Intel Xeon).", "r²SCAN single point with band energies, 3 runs (20 atoms, 24 k-points): from 12 s (bands at 15 k-points) to 18 s (bands at 31 k-points) on 16 vCPUs (Intel Xeon), summing to 46 s.", "r²SCAN+SOC single point with band energies (20 atoms, 24 k-points, with a search for the band edges over many further k-points): 29 s on 16 vCPUs (Intel Xeon).", "Together these used 36 vCPU-minutes.", "Of these, the runs added for a study of the band edges with spin–orbit coupling (methods run: r²SCAN, r²SCAN+SOC) used 24 vCPU-minutes.", "A calculation may also rest on runs that weren't added for it."]}}